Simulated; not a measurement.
{"formula": "PdTaF6", "space_group": "I4/mmm", "property": "electric field gradients and quadrupole couplings", "method": {"name": "r²SCAN", "program": "dft", "known_error": "In our tests on 74 crystals, none a known magnet or with a U, 83 quadrupole couplings lay typically 10% from the measured ones, but small ones can be far off, and in four salts with nearly degenerate d orbitals Fe's Mössbauer splittings were mostly 1.6 to 3 times too large."}, "notes": ["The gradients are for atoms at rest. Vzz is the tensor's principal value of largest size. A coupling is the size of eQVzz/h, for the isotope's tabulated quadrupole moment Q (Stone, IAEA, INDC(NDS)-0833, 2021). A site's number counts its element's sites in the structure's order.", "Spin–orbit coupling is left out, which can move the gradients at and beside Ta. In our tests it moved some heavy elements' by next to nothing, and Bi's in Bi₂Se₃ by over half.", "The gradients are those of the magnetic state, whose order, uneven filling of the orbitals or slight distortion can give a site a gradient or an asymmetry that the structure's symmetry forbids. Where it makes a site's atoms differ, the largest is given. An NQR line leaves out the hyperfine field of that order, which would split it.", "The remaining notes are on the crystal's structure and ground state.", "r²SCAN can choose the wrong magnetic order, or give one to a crystal that really has none."], "caution": "The crystal's structure or ground state is in some doubt; see the notes after the results.", "values": {"sites": {"Pd": {"Vzz_1e21_V_per_m2": null}, "Ta": {"Vzz_1e21_V_per_m2": 12.4, "asymmetry": 0.0, "Vzz_axis": "along c (towards a neighbouring F)", "isotope": "181Ta", "quadrupole_coupling_size_MHz": 949, "highest_NQR_line_MHz": 203}, "F1": {"Vzz_1e21_V_per_m2": 8.88, "asymmetry": 0.0}, "F2": {"Vzz_1e21_V_per_m2": 5.37, "asymmetry": 0.15}}}, "structure": {"cell": {"a": 6.245, "c": 8.262}, "sites": [["Pd", "2a", 0, 0, 0], ["Ta", "2b", 0, 0, 0.5], ["F", "4e", 0, 0, 0.2675], ["F", "8h", 0.2848, 0.2848, 0]], "relaxed_in": "r²SCAN", "starting_structure": "a calculated one from the Alexandria database"}, "ground_state": {"method": "r²SCAN", "program": "dft", "energy_above_hull_meV_per_atom": 103, "magnetic_order": "antiferromagnetic", "kind_of_order_is_decided_in_this_method": null}, "notes_on_the_results": {"notes": ["In 10²¹ V/m², Vzz comes out as +32.3 (asymmetry 0.00) at Pd. That isn't given as a value, since it's what is left of large parts that cancel, on which our codes have disagreed.", "By Löwdin's projections, Ta's d orbitals hold 2.51 electrons, and dxy + dx²−y² − (dxz + dyz)/2 − dz² is +0.03, with z along the axis of Vzz. These counts move charge from anions to cations, so they compare only between sites with like neighbours, and to about 0.03 electron. A positive imbalance makes Vzz more positive, but uneven p orbitals, which aren't counted, often outweigh it.", "The remaining notes are on the crystal's structure and ground state.", "The crystal's relaxation began in space group Fm-3m with 8 atoms in the primitive cell, and didn't keep that symmetry.", "Without a U, the gap in r²SCAN of a compound with moments on an open d shell can be several times too narrow.", "Another kind of magnetic order may lie about as low."]}, "run_times": {"this_property": ["r²SCAN single point with electric field gradients (32 atoms, 75 k-points, spin-polarised): 71 s on 4 vCPUs (Intel Xeon).", "r²SCAN single point (32 atoms, 75 k-points, spin-polarised): 83 s on 4 vCPUs (Intel Xeon).", "Together these used 10 vCPU-minutes."]}}